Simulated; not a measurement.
{"formula": "LaV0.625Y0.375O3", "space_group": "Pnma", "property": "random alloy", "of": {"alloy": "LaV1-xYxO3", "x": 0.375}, "method": {"name": "r²SCAN+U (U = 1 eV on V) on a special quasirandom cell of 80 atoms, at 0 K and without the entropy of mixing; the gap is HSE06's without spin–orbit coupling, from that cell's highest filled level to its lowest empty one", "program": "The DFT code, and icet 4.0 for the arrangement", "known_error": "In our tests on seven magnetic oxides of Ti or V, HSE06's gap was 0.9 to 2.2 eV wider than the measured one."}, "notes": ["The gap is that of one small arrangement, whose outermost levels may lie on a few atoms, so it can differ in a larger cell.", "r²SCAN+U can choose the wrong magnetic order for an end member, or give one to a crystal that really has none.", "The distances are means over each shared site's 6 nearest atoms."], "values": {"band_gap_eV": 2.69, "mixing_energy_meV_per_atom": 38.2, "interaction_parameter_eV_per_shared_site": 0.815, "formation_energy_eV_per_atom": -3.447, "net_spin_moment_μB_per_atom": null, "mean_sizes_of_spin_moments_in_atomic_spheres_μB": {"V": 1.5}, "density_g_per_cm3": 6.26, "volume_Å3_per_atom": 13.37, "volume_above_vegards_law_percent": 0.8, "mean_nearest_neighbour_distances_Å": {"V–O": 2.05, "Y–O": 2.22}}, "structure": {"cell": {"a": 5.804, "b": 8.118, "c": 5.676}, "sites": [["La", "4c", 0.0453, 0.25, 0.4902], [{"V": 0.625, "Y": 0.375}, "4a", 0, 0, 0], ["O", "4c", 0.4674, 0.25, 0.597], ["O", "8d", 0.2035, 0.5517, 0.7031]], "relaxed_in": "r²SCAN+U", "starting_structure": "one between the relaxed LaVO3 and LaYO3, both begun in the structure of LaVO3, which is a measured one from the Crystallography Open Database"}, "ground_state": {"method": "r²SCAN+U", "program": "dft", "energy_above_hull_meV_per_atom": 43}, "notes_on_the_results": {"notes": ["LaYO3 keeps this space group, but differs much from LaVO3 in its atoms' places or its cell's shape, and the mixing energy and Vegard's law are taken from that form.", "Among measured and predicted phases the hull is of LaVO3 (Pnma), La2O3 (P-3m1) and Y2O3 (Ia-3), and lies 5 meV per atom below those end members.", "The cell's spins were started in the antiferromagnetic order that was found for LaVO3, with its ions' orbitals filled as in the end members. No other start was tried, so a lower state may exist, and a real alloy's spins may be disordered. The mixing energy is taken from each end member's own lowest state, which for LaYO3 has no moments.", "The cell's net moment of 0.05 μB per atom doesn't count as a value, since it depends on how this one arrangement shares the atoms between the two directions of spin.", "The structure is the supercell's average, in LaVO3's symmetry, and the atoms lie up to 0.38 Å from its sites. A learned potential took the relaxation's first steps, and DFT finished it.", "The formation energy is relative to double hcp La, V's fitted energy, hcp Y (ferromagnetic in r²SCAN, unlike the real metal; the moments lower that metal by about 40 meV per Y atom) and O₂'s fitted energy."]}, "run_times": {"this_property": ["r²SCAN+U single point, 10 runs (20 atoms): from 9 s (36 k-points, light settings) to 75 s (36 k-points, spin-polarised) on 4 vCPUs, summing to 5.2 min.", "r²SCAN+U single point, 18 runs (spin-polarised): from 11 s (20 atoms, 36 k-points, light settings) to 16 min (80 atoms, 48 k-points) on 16 vCPUs, summing to 21 min.", "r²SCAN+U search for the lowest filling of the orbitals, 3 runs (20 atoms, spin-polarised, light settings): from 95 s (12 k-points) to 5.2 min (18 k-points) on 4 vCPUs, summing to 8.9 min.", "r²SCAN+U relaxation, 4 runs (20 atoms, 36 k-points, spin-polarised): from 51 s (5 steps) to 4.1 min (14 steps) on 4 vCPUs (Intel Xeon), summing to 7.8 min.", "r²SCAN+U relaxation, 2 runs (20 atoms, 150 k-points, spin-polarised, 2 steps): 4 to 8 s each on one H100 GPU.", "r²SCAN+U relaxation (80 atoms, 12 k-points, spin-polarised, 7 steps): 11 min on 16 vCPUs (AMD EPYC).", "r²SCAN+U single point with band energies, 3 runs (spin-polarised): from 49 s (20 atoms, 150 k-points, bands at 144 k-points) to 22 min (80 atoms, 48 k-points, bands at 80 k-points) on 16 vCPUs, summing to 35 min.", "r²SCAN+U single point with band energies, 2 runs (20 atoms, 150 k-points, spin-polarised): 47 s (bands at 30 k-points) and 94 s (bands at 52 k-points) on 4 vCPUs.", "The learned potential PET-MAD, first guess at the structure, which DFT may not use (20 atoms): 13 s on 4 vCPUs (AMD EPYC).", "r²SCAN single point, 3 runs (20 atoms): from 21 s (36 k-points, spin-polarised) to 25 s (144 k-points) on 4 vCPUs (AMD EPYC), summing to 70 s.", "r²SCAN relaxation, 2 runs (20 atoms, 6 steps): 9 s (24 k-points) and 14 s (36 k-points) on 16 vCPUs (AMD EPYC).", "r²SCAN single point with band energies, 3 runs (20 atoms, 144 k-points): from 10 s (bands at 15 k-points) to 19 s (bands at 36 k-points) on 16 vCPUs, summing to 43 s.", "The learned potential PET-OMat, relaxations of the shaken end members, with the choice of their supercell (80 atoms): 38 s on 4 vCPUs (Intel Xeon).", "icet and the learned potential PET-OMat, search for a special quasirandom structure, and its relaxation to start DFT from (80 atoms): 45 s on 4 vCPUs (Intel Xeon).", "HSE06 single point (80 atoms, 4 k-points, spin-polarised): 3.9 min on 32 vCPUs (AMD EPYC).", "Together these used 22 vCPU-hours and 13 s of an H100.", "Its runs, timed or not, include those on its pure end members."]}}